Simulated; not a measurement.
{"reaction": "TeH(OSiMe3) → TeH + OSiMe3", "what": "Loss of OSiMe3 from hydrido(trimethylsiloxo)tellurium as a radical, in the gas", "ligands": {"OSiMe3": "trimethylsiloxo"}, "about": "Each species is calculated as one uncharged molecule in vacuum, in its lowest form found, whatever its form in a real solid, liquid or vapour. Molecules are chosen to fill series, and some have never been made.", "series": ["Loss of OSiMe3 from MH(OSiMe3) as a radical, in the gas", "Loss of X from TeHX as a radical, in the gas", "Loss of OSiMe3 from Te(OSiMe3)Z as a radical, in the gas"], "method": {"program": "The DFT code, in Gaussian basis sets, with all electrons and scalar relativity (X2C).", "structures": "Shapes, conformers and spins were searched with the learned potential OrbMol-v2. The lowest few of each spin were then relaxed in PBE0-D3(BJ), which also gave the harmonic vibrations. That used x2c-TZVPPall on C and H, and the energies' basis on other atoms.", "energies": "Single points on those structures, each with a search for lower electronic states, in x2c-TZVPPall (quadruple zeta from K on) with added diffuse functions, and with no counterpoise correction. Open shells are unrestricted, and so is a singlet where that lowers it. Each species has the spin that is lowest in ωB97M-V, which is the main method. ωB97M(2) is a double hybrid.", "CCSD(T)": "On restricted Hartree–Fock orbitals, in x2c-TZVPPall, plus MP2's change on going to x2c-QZVPPall with added diffuse functions. Hf to Hg instead have cc-pwCVTZ-PP and cc-pwCVQZ-PP, with core potentials. The valence is correlated, with any shells just under it, and the rest is frozen. It isn't extrapolated to a complete basis.", "thermal_terms": "An ideal gas at 1 bar, of rigid rotors with PBE0-D3(BJ)'s unscaled harmonic vibrations. The entropy of modes under about 100 cm⁻¹ is damped by Grimme's formula. Only one conformer counts, so entropies and free energies of floppy molecules are rough. All the methods share these terms, and the spin–orbit shift.", "charges_and_bond_orders": "Intrinsic charges and spin populations come from the DFT code's own form of intrinsic atomic orbitals, and bond orders are Wiberg–Mayer indices in similar orbitals.", "spin_orbit_coupling": "Its shift is that of self-consistent two-component PBE0, in a triple-zeta basis with spin–orbit core potentials on heavy atoms. A light degenerate radical has its first-order lowering instead, and a free F, Cl or Br atom has its hydride's shift plus that lowering (an atom's from the DFT code's built-in PBE atom)."}, "check_against_measurements": "This reaction counts as unchecked, as the check had too few cases like it. On 36 measured main-group bond enthalpies (nearly all to H, halogens or alkyls, and none of them to Ga or In), ωB97M-V is off by a mean of 10 kJ/mol (3.1%), and passes the marks that were set beforehand.", "check_of_the_search": "Of 139 random reactions that were searched again, with 2.5 times the effort and other random starts, 0 of 263 species and 2 of 32 saddles came out over 4 kJ/mol lower. The largest fall in a barrier was 41 kJ/mol (13%). The reaction enthalpies moved by a mean of 0.1 kJ/mol (0.04%). That leaves out 1 whose repeat hadn't ended.", "doubts": ["TeH has a degenerate ground state, whose spin–orbit lowering (about 22 kJ/mol to first order) is treated only roughly, and may be missed in part or wholly. Every method shares that error."], "products_less_reactants": {"enthalpy_at_298_K_kJ_per_mol": {"ωB97M-V": 254.2, "PBE0-D3(BJ)": 248.8, "r²SCAN-D4": 240.4, "ωB97M(2)": 265.9, "CCSD(T)": 264.0}, "agreement": "The 5 values agree on its sign. They span 25 kJ/mol, or 10% of ωB97M-V's.", "its_parts_kJ_per_mol": {"ωB97M-V electronic energy": 285.9, "spin–orbit shift": -24.2, "PBE0-D3(BJ) zero-point energy": -10.6, "heating to 298 K": 3.1}, "PBE0-D3(BJ)_entropy_at_298_K_J_per_mol_K": 146, "ωB97M-V_Gibbs_energy_at_1_bar_kJ_per_mol": {"298 K": 211, "500 K": 180, "700 K": 149}, "D3(BJ)_dispersion's_part_of_PBE0's_value_kJ_per_mol": 11.9}, "the_broken_bond_in_PBE0-D3(BJ)": {"ligand": "OSiMe3", "distances_Å": {"Te–O": 1.95}, "bond_order": 0.81, "relaxed_force_constant_N_per_m": 329, "ligand's_intrinsic_charge_e": -0.43, "ligand's_Bader_charge_e": -0.57, "electronic_energy_to_part_the_unrelaxed_fragments_kJ_per_mol": 281, "their_relaxation_afterwards_kJ_per_mol": {"the rest": 0, "the ligand": -1}}, "ceilings_on_the_rate": {"method": "A rough ceiling, as no path was searched: the equilibrium constant, times the rate at which the two products would rejoin if every collision of hard spheres 5 Å across did so, and at most kT/h. A barrier to rejoining, a change of spin or the need to line up makes the real rate lower, perhaps by powers of ten. It's the forward rate alone, in the high-pressure limit, so a small molecule at a reactor's pressure can be far slower, and a surface far faster. The rates aren't checked against measurements, and an error of 10 kJ/mol changes one 8-fold at 300 °C. The methods share their entropies, whose error can be tenfold too, and isn't in the spread.", "200 °C": {"log10_of_the_rate_per_s": {"ωB97M-V": -10.6, "PBE0-D3(BJ)": -10.0, "r²SCAN-D4": -9.1, "ωB97M(2)": -11.9, "CCSD(T)": -11.7}, "spread_across_methods_in_powers_of_ten": 2.8, "in_ωB97M-V": {"set_by": "the products' parting", "ΔH_kJ_per_mol": 253, "log10_of_the_prefactor_of_exp(−ΔH/RT)_per_s": 17.4}}, "300 °C": {"log10_of_the_rate_per_s": {"ωB97M-V": -5.7, "PBE0-D3(BJ)": -5.2, "r²SCAN-D4": -4.4, "ωB97M(2)": -6.8, "CCSD(T)": -6.6}, "spread_across_methods_in_powers_of_ten": 2.3, "in_ωB97M-V": {"set_by": "the products' parting", "ΔH_kJ_per_mol": 253, "log10_of_the_prefactor_of_exp(−ΔH/RT)_per_s": 17.3}}, "400 °C": {"log10_of_the_rate_per_s": {"ωB97M-V": -2.3, "PBE0-D3(BJ)": -1.8, "r²SCAN-D4": -1.2, "ωB97M(2)": -3.2, "CCSD(T)": -3.0}, "spread_across_methods_in_powers_of_ten": 2.0, "in_ωB97M-V": {"set_by": "the products' parting", "ΔH_kJ_per_mol": 252, "log10_of_the_prefactor_of_exp(−ΔH/RT)_per_s": 17.3}}}, "species": [{"species": "TeH(OSiMe3)", "name": "hydrido(trimethylsiloxo)tellurium", "formula": "C3H10OSiTe", "spin": "singlet", "starts_relaxed": {"by the learned potential": 32, "by DFT, until clearly higher": 1}, "in_PBE0-D3(BJ)": {"bonds_to_the_centre": [{"ligand": "H", "count": 1, "distances_Å": {"Te–H": 1.666}, "bond_order": 0.96, "relaxed_force_constant_N_per_m": 262, "ligand's_intrinsic_charge_e": -0.03}, {"ligand": "OSiMe3", "count": 1, "distances_Å": {"Te–O": 1.95}, "bond_order": 0.81, "relaxed_force_constant_N_per_m": 329, "ligand's_intrinsic_charge_e": -0.43}], "angles_degrees": {"H–Te–O": [95]}, "centre's_charge_e": {"intrinsic": 0.47, "Bader": 0.8}, "dipole_moment_D": 1.04, "highest_filled_level_eV": -6.19, "orbital_gap_eV": 4.52, "zero_point_energy_kJ_per_mol": 318.9, "entropy_at_298_K_J_per_mol_K": 434, "strongest_harmonic_infrared_bands_[cm⁻¹,km/mol]": [[860, 187], [910, 472], [1273, 130], [2113, 56], [3130, 42]], "atoms_Å": "Te 0.000 0.000 0.000; H -1.151 -1.204 0.062; C 0.345 -2.526 -2.826; Si 0.831 -0.732 -3.003; C 0.379 -0.077 -4.687; C 2.656 -0.526 -2.669; O -0.054 0.201 -1.939; H 0.875 -3.142 -3.556; H -0.727 -2.660 -2.989; H 0.588 -2.907 -1.832; H 0.912 -0.621 -5.470; H -0.692 -0.181 -4.871; H 0.635 0.981 -4.774; H 2.955 0.520 -2.760; H 3.247 -1.108 -3.381; H 2.915 -0.868 -1.664"}}, {"species": "TeH", "name": "tellurium monohydride", "formula": "HTe", "spin": "doublet", "⟨S²⟩_in_ωB97M-V": 0.753, "starts_relaxed": {"by the learned potential": 8, "by DFT, until clearly higher": 1}, "in_PBE0-D3(BJ)": {"bonds_to_the_centre": [{"ligand": "H", "count": 1, "distances_Å": {"Te–H": 1.659}, "bond_order": 1.0, "relaxed_force_constant_N_per_m": 273, "ligand's_intrinsic_charge_e": 0.0}], "centre's_charge_e": {"intrinsic": 0.0, "Bader": 0.21}, "centre's_intrinsic_spin_population": 1.03, "dipole_moment_D": 0.15, "highest_filled_level_eV": -6.45, "orbital_gap_eV": 2.22, "zero_point_energy_kJ_per_mol": 12.9, "entropy_at_298_K_J_per_mol_K": 213, "strongest_harmonic_infrared_bands_[cm⁻¹,km/mol]": [[2153, 36]], "atoms_Å": "Te 0.000 0.000 0.000; H -0.089 0.366 1.616"}}, {"species": "OSiMe3", "name": "trimethylsiloxyl radical", "formula": "C3H9OSi", "smiles": "C[Si](C)(C)[O]", "spin": "doublet", "⟨S²⟩_in_ωB97M-V": 0.754}], "run_times": ["search over shapes, conformers and spins, with the learned potential OrbMol-v2, 3 runs (2 to 16 atoms): 10 to 68 s each on 4 vCPUs (AMD EPYC).", "PBE0-D3(BJ) relaxations and vibrations, in the DFT code (16 atoms): 128 s on 8 vCPUs (AMD EPYC).", "single points in four functionals, with PBE0's charges and bond orders, in the DFT code (16 atoms): 204 s on 8 vCPUs (AMD EPYC).", "PBE0-D3(BJ) relaxations and vibrations, in the DFT code, 2 runs (2 to 14 atoms): 12 to 65 s each on 4 vCPUs (AMD EPYC).", "single points in four functionals, with PBE0's charges and bond orders, in the DFT code, 2 runs (2 to 14 atoms): 10 to 90 s each on 4 vCPUs (AMD EPYC).", "PBE0 single points without and with spin–orbit coupling, in the DFT code, 3 runs (2 to 16 atoms): 4 to 49 s each on 4 vCPUs (AMD EPYC).", "CCSD(T) in a triple-zeta basis, and MP2 in a quadruple-zeta one, in the DFT code, 2 runs (14 to 16 atoms): 172 to 199 s each on 16 vCPUs (AMD EPYC, Intel Xeon).", "CCSD(T) in a triple-zeta basis, and MP2 in a quadruple-zeta one, in the DFT code (2 atoms): 5 s on 4 vCPUs (AMD EPYC).", "PBE0-D3(BJ) single points of the two unrelaxed fragments, in the DFT code (14 atoms): 15 s on 4 vCPUs (AMD EPYC)."]}